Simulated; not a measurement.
{"series": "recombinative desorption, as the site changes (reaction: Cl* + H* → HCl(g); crystal: Ge; face: (110); cover of the other sites: H; site's atoms: Ge and Sn)", "what_changes": "the site", "about": "These values are gathered from the members' own records, and the series may have further members that aren't given here. A pair of members is compared in the methods that have both. The methods disagree on it if two put it in opposite orders, each by more than any stated margin, and it's otherwise too close to tell if one is within that margin. Signs are counted likewise. A percentage is null where the mean size is within the margin. Agreement between methods doesn't show that they're right.", "quantities": [{"quantity": "the largest rise on the whole way from the reactants to the products, any desorption included, in eV", "methods_and_checks": ["Plane-wave PAW DFT on slabs in the DFT code, with no zero-point terms. A learned potential proposed the structures, r²SCAN+rVV10 converged them, and any other method is a single point on those. This sort of step missed our check against measurements. Against 6 measured barriers to the desorption of H₂ from Si, Ge and diamond, and of HCl and HBr from Ge, with zero-point terms added and the lowest of our mechanisms for each, r²SCAN+rVV10 was off by 0.33 eV on average (15% of their mean size), and too high in 4. On the same structures the error was 0.34 eV (15%) in HSE06-D3(BJ), 0.43 eV (19%) in rev-vdW-DF2, 0.49 eV (21%) in RPBE. Of 8 differences over 0.3 eV between those cases, r²SCAN+rVV10 had the right sign in 8, and was off by 0.63 eV (39%) on average. Most of the references rest on desorption peaks with an assumed prefactor, and are uncertain by about 15%. The largest misses, on diamond, are each for one mechanism. RPBE has no dispersion term, so can put a state that dispersion binds, as it does a large adsorbed molecule, far too high. The methods' agreement is therefore also counted without it. A value “on a cluster” is a hybrid's on the slab, corrected to the named method on a cluster that is cut from it, and so isn't independent of that hybrid's."], "members": [{"member": "at two bonded surface atoms (Ge–Cl and Sn–H)", "r²SCAN+rVV10": 1.75, "CCSD(T) on a cluster": 2.0, "HSE06-D3(BJ)": 1.85, "rev-vdW-DF2": 1.51, "RPBE": 1.54, "ωB97M-V on a cluster": 2.09}, {"member": "at two top atoms that face each other across a trough (Ge–Cl and Sn–H)", "note": "No saddle was found.", "r²SCAN+rVV10": 2.06, "HSE06-D3(BJ)": 2.15, "rev-vdW-DF2": 1.61, "RPBE": 1.24, "ωB97M-V on a cluster": 2.53}], "agreement": {"margin": 0.03, "all methods but CCSD(T) on a cluster and RPBE and ωB97M-V on a cluster": {"on_each_member's_sign": {"agree": 2, "disagree": 0}, "on_each_pair's_order": {"agree": 1, "disagree": 0}}, "all methods": {"on_each_member's_sign": {"agree": 2, "disagree": 0}, "on_each_pair's_order": {"agree": 0, "disagree": 1}}, "HSE06-D3(BJ) against r²SCAN+rVV10": {"on_each_member's_sign": {"agree": 2, "disagree": 0}, "on_each_pair's_order": {"agree": 1, "disagree": 0}, "mean_difference": 0.095, "mean_absolute_difference_as_percent_of_the_mean_size": 5.0, "mean_absolute_difference_in_changes_between_members_as_percent_of_their_mean_size": 3.2}, "rev-vdW-DF2 against r²SCAN+rVV10": {"on_each_member's_sign": {"agree": 2, "disagree": 0}, "on_each_pair's_order": {"agree": 1, "disagree": 0}, "mean_difference": -0.345, "mean_absolute_difference_as_percent_of_the_mean_size": 18.1, "mean_absolute_difference_in_changes_between_members_as_percent_of_their_mean_size": 67.7}, "RPBE against r²SCAN+rVV10": {"on_each_member's_sign": {"agree": 2, "disagree": 0}, "on_each_pair's_order": {"agree": 0, "disagree": 1}, "mean_difference": -0.515, "mean_absolute_difference_as_percent_of_the_mean_size": 27.0, "mean_absolute_difference_in_changes_between_members_as_percent_of_their_mean_size": 196.8}, "ωB97M-V on a cluster against r²SCAN+rVV10": {"on_each_member's_sign": {"agree": 2, "disagree": 0}, "on_each_pair's_order": {"agree": 1, "disagree": 0}, "mean_difference": 0.405, "mean_absolute_difference_as_percent_of_the_mean_size": 21.3, "mean_absolute_difference_in_changes_between_members_as_percent_of_their_mean_size": 41.9}}}, {"quantity": "the reaction energy, in eV", "methods_and_checks": ["Plane-wave PAW DFT on slabs in the DFT code, with no zero-point terms. A learned potential proposed the structures, r²SCAN+rVV10 converged them, and any other method is a single point on those. This sort of step missed our check against measurements. Against 6 measured barriers to the desorption of H₂ from Si, Ge and diamond, and of HCl and HBr from Ge, with zero-point terms added and the lowest of our mechanisms for each, r²SCAN+rVV10 was off by 0.33 eV on average (15% of their mean size), and too high in 4. On the same structures the error was 0.34 eV (15%) in HSE06-D3(BJ), 0.43 eV (19%) in rev-vdW-DF2, 0.49 eV (21%) in RPBE. Of 8 differences over 0.3 eV between those cases, r²SCAN+rVV10 had the right sign in 8, and was off by 0.63 eV (39%) on average. Most of the references rest on desorption peaks with an assumed prefactor, and are uncertain by about 15%. The largest misses, on diamond, are each for one mechanism. RPBE has no dispersion term, so can put a state that dispersion binds, as it does a large adsorbed molecule, far too high. The methods' agreement is therefore also counted without it. A value “on a cluster” is a hybrid's on the slab, corrected to the named method on a cluster that is cut from it, and so isn't independent of that hybrid's."], "members": [{"member": "at two bonded surface atoms (Ge–Cl and Sn–H)", "r²SCAN+rVV10": 1.67, "CCSD(T) on a cluster": 1.65, "HSE06-D3(BJ)": 1.69, "rev-vdW-DF2": 1.26, "RPBE": 0.86, "ωB97M-V on a cluster": 1.81}, {"member": "at two top atoms that face each other across a trough (Ge–Cl and Sn–H)", "r²SCAN+rVV10": 2.06, "HSE06-D3(BJ)": 2.15, "rev-vdW-DF2": 1.61, "RPBE": 1.24, "ωB97M-V on a cluster": 2.53}], "agreement": {"margin": 0.03, "all methods but CCSD(T) on a cluster and RPBE and ωB97M-V on a cluster": {"on_each_member's_sign": {"agree": 2, "disagree": 0}, "on_each_pair's_order": {"agree": 1, "disagree": 0}}, "all methods": {"on_each_member's_sign": {"agree": 2, "disagree": 0}, "on_each_pair's_order": {"agree": 1, "disagree": 0}}, "HSE06-D3(BJ) against r²SCAN+rVV10": {"on_each_member's_sign": {"agree": 2, "disagree": 0}, "on_each_pair's_order": {"agree": 1, "disagree": 0}, "mean_difference": 0.055, "mean_absolute_difference_as_percent_of_the_mean_size": 2.9, "mean_absolute_difference_in_changes_between_members_as_percent_of_their_mean_size": 17.9}, "rev-vdW-DF2 against r²SCAN+rVV10": {"on_each_member's_sign": {"agree": 2, "disagree": 0}, "on_each_pair's_order": {"agree": 1, "disagree": 0}, "mean_difference": -0.43, "mean_absolute_difference_as_percent_of_the_mean_size": 23.1, "mean_absolute_difference_in_changes_between_members_as_percent_of_their_mean_size": 10.3}, "RPBE against r²SCAN+rVV10": {"on_each_member's_sign": {"agree": 2, "disagree": 0}, "on_each_pair's_order": {"agree": 1, "disagree": 0}, "mean_difference": -0.815, "mean_absolute_difference_as_percent_of_the_mean_size": 43.7, "mean_absolute_difference_in_changes_between_members_as_percent_of_their_mean_size": 2.6}, "ωB97M-V on a cluster against r²SCAN+rVV10": {"on_each_member's_sign": {"agree": 2, "disagree": 0}, "on_each_pair's_order": {"agree": 1, "disagree": 0}, "mean_difference": 0.305, "mean_absolute_difference_as_percent_of_the_mean_size": 16.4, "mean_absolute_difference_in_changes_between_members_as_percent_of_their_mean_size": 84.6}}}]}